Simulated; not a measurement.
{"formula": "GdRu2B2", "space_group": "Fddd", "property": "orbital make-up of the electronic states", "method": {"name": "r²SCAN, with Löwdin's projections of the states", "program": "our DFT code", "known_error": "In our tests on 61 crystals, our DFT code and VASP agreed within 0.05 eV on a centre and 1 point on a share nine times in ten, but another choice of orbitals often changes a share by 10 to 60% of itself, and typically moves a centre by 0.1 eV, or by 0.3 for an early metal's d and 0.7 for a metal's p."}, "notes": ["Our DFT code projects the states on free atoms' orbitals, made orthogonal by Löwdin's method, and our own script averages over energy, so counts and shares are approximate.", "A shell's centre is the mean energy of the middle 80% of its filled states, over all its element's atoms, and its marks are the means around their 10% and 90% points. Its count includes its share of the bonds, so a formally empty shell has one too.", "r²SCAN puts Gd's filled 4f states about 3 eV too high, and its empty ones too low.", "Energies are from the Fermi level, and states are counted down to −12 eV, or −17 for Gd 5d and B 2p. A shell may have gaps between its marks, so its centre is a mean and needn't be a level. Weight in a distant band can pull a mark far out, and the centre too.", "Densities of states are of both spins, and are converged to about 5%, except beside narrow peaks and in dips. Those at the Fermi level are averaged over about 0.1 eV, so beside a steep edge they take in its tail.", "The rest of the states lies in shells that aren't named, such as most elements' outer s, or in no orbital, as between the atoms. Most metals' empty p shells aren't projected on, so their neighbours' counts and shares take in part of that weight.", "The d shell of Gd is wide enough to take in part of the neighbours' states, so its weight in the filled states and at the Fermi level can be too high.", "These states are calculated without spin–orbit coupling, which would split Gd 4f.", "The remaining notes are on the crystal's structure and ground state.", "r²SCAN can choose the wrong magnetic order in a metal."], "caution": "The crystal's structure or ground state is in some doubt; see the notes after the results.", "values": {"filled_shells": {"Gd 5d": {"electrons_per_atom": 1.8, "centre_eV": -2.69, "lower_mark_eV": -7.0, "upper_mark_eV": -0.5}, "Gd 4f": {"electrons_per_atom": 7.1, "centre_eV": -4.99, "lower_mark_eV": -5.1, "upper_mark_eV": -4.9}, "Ru 4d": {"electrons_per_atom": 7.2, "centre_eV": -2.69, "lower_mark_eV": -5.7, "upper_mark_eV": -0.6}, "B 2p": {"electrons_per_atom": 2.3, "centre_eV": -3.27, "lower_mark_eV": -5.0, "upper_mark_eV": -1.2}}, "states_at_the_fermi_level_per_eV_per_atom": 0.31, "mean_states_per_eV_per_atom_in_ranges_from_the_fermi_level": {"−1.5 to 0 eV": 0.76, "−0.3 to 0 eV": 0.51, "0 to 0.3 eV": 0.27, "0 to 1.5 eV": 0.35}, "shares_at_the_fermi_level_percent": {"Ru 4d": 60, "B 2p": 15, "Gd 5d": 14, "Gd 4f": 1, "the rest": 9}, "states_at_the_fermi_level_per_eV_per_atom_of_its_element": {"Gd 5d": 0.21, "Gd 4f": 0.02, "Ru 4d": 0.46, "B 2p": 0.12}}, "structure": {"origin_choice": 2, "cell": {"a": 6.58, "b": 8.953, "c": 9.785}, "sites": [["Gd", "8a", 0.125, 0.125, 0.125], ["Ru", "16g", 0.125, 0.125, 0.487], ["B", "16f", 0.125, 0.4382, 0.125]], "relaxed_in": "r²SCAN", "starting_structure": "a calculated one from the Materials Project"}, "ground_state": {"method": "r²SCAN", "program": "our DFT code", "energy_above_hull_meV_per_atom": 0, "magnetic_order": "ferromagnetic", "kind_of_order_is_decided_in_this_method": false}, "notes_on_the_results": {"notes": ["Within 1.5 eV of the Fermi level the density of states, per eV and atom and averaged over about 0.1 eV, is highest (1.12) at the lower end of that range. Within 1.5 eV of the Fermi level it is lowest (0.23) at +0.50 eV.", "The remaining notes are on the crystal's structure and ground state.", "The magnetic order is undecided, since the lowest states are too close to rank with confidence."]}, "run_times": {"this_property": ["Our DFT code, r²SCAN single point with density of states (10 atoms, 8×8×8 k-mesh, 14×14×14 k-mesh for the density of states, spin-polarised): 63 s on 16 vCPUs (AMD EPYC)."]}}